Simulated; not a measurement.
{"formula": "Bi2MnTe4", "space_group": "R-3m", "property": "relaxed structure and ground state", "method": {"name": "B3LYP", "program": "dft", "in_general": "The crystal is relaxed with density functional theory in a plane-wave PAW code, using B3LYP, a hybrid functional that was fitted to molecules, with a fifth of exact exchange, with spin. DFT starts from a learned potential's guess (PET-MAD or PET-OMat) where that lies near the starting structure, and from the starting structure too where the guess goes far. A few collinear magnetic orders are tried wherever a moment survives, and the relaxation keeps the starting symmetry unless such an order lowers it. All this is at 0 K, for perfectly ordered crystals, without zero-point energy, spin–orbit coupling, a Hubbard U or long-range dispersion forces. Here r²SCAN relaxes each crystal first and searches its magnetic orders. B3LYP then relaxes it again on a coarser k-mesh, and its energy is corrected to the usual mesh by the change that r²SCAN shows between the two. In HSE06, where we tested it, that leaves an error of about 2 meV per atom in an insulator, and up to 20 in a metal. Where both functionals give a crystal no moments and a gap of over 0.15 eV, and r²SCAN shows that the coarser mesh displaces its structure, that is corrected in the same way.", "caveats": ["Spin–orbit coupling, which is left out, may narrow or close this gap. In our tests on 266 insulators with bismuth, pooled over methods from PBE and r²SCAN to hybrids and G₀W₀, it took 0.45 eV off the gap in the median, and up to 1.7."]}, "caution": "Some of these results are doubtful; see the notes after them.", "structure": {"cell": {"a": 4.427, "c": 54.982}, "sites": [["Bi", "6c", 0, 0, 0.4019], ["Mn", "3a", 0, 0, 0], ["Te", "6c", 0, 0, 0.0996], ["Te", "6c", 0, 0, 0.3045]], "relaxed_in": "B3LYP", "starting_structure": "a measured one from the Crystallography Open Database", "before_relaxation": {"space_group": "R-3m", "cell": {"a": 4.334, "c": 40.91}, "sites": [["Bi", "6c", 0, 0, 0.4249], ["Mn", "3a", 0, 0, 0], ["Te", "6c", 0, 0, 0.1333], ["Te", "6c", 0, 0, 0.2944]]}}, "values": {"volume_Å3_per_atom": 44.43, "density_g_per_cm3": 5.25, "formation_energy_eV_per_atom": -0.34, "band_gap_eV": 1.62, "least_direct_gap_eV": 1.76, "magnetic_order": "antiferromagnetic", "net_spin_moment_μB_per_formula_unit": 0.0, "largest_atomic_spin_moment_μB": 4.57}, "measured": ["The calculation began from the structure of COD 7210230 (Lee et al., CrystEngComm, 2013, doi:10.1039/c3ce40643a)."], "notes_on_the_results": {"notes": ["Relaxed Bi₂MnTe₄: space group R-3m, 7 atoms in the primitive cell, 44.43 Å³ per atom, 5.25 g/cm³", "Neighbours: Bi has 6 Te (3 at 3.07 and 3 at 3.36 Å) [BiTe₆ octahedron, angles 82 to 93°]. Mn has 6 Te at 3.01 Å [MnTe₆ octahedron, angles 85 to 95°]. Te1 has 3 Bi at 3.07 Å. Te2 has 3 Mn at 3.01 Å and 3 Bi at 3.36 Å.", "The strongest bonds, judged by their lengths, form layers, and the shortest contact between those is Te–Te at 7.81 Å.", "DFT ends in this structure both from the starting structure and from a learned potential's guess. Those two relaxations were in r²SCAN, from whose result B3LYP went on.", "Formation energy: −0.340 eV per atom, from rhombohedral Bi (space group R-3m), antiferromagnetic δ-Mn (space group Im-3m, not its usual form) and trigonal Te (space group P3_121).", "Magnetism: undecided, since B3LYP can't rank its best parallel and opposed orders. The results here are for the one that is antiferromagnetic, with no net moment. Spins are parallel out to 17.71 Å, and opposed in all of the Mn–Mn pairs at 18.50 Å and in all at 19.03 Å. The spins form alternating (001) layers, 18.3 Å apart. The moments within atomic spheres, whose radii are about 0.4 of each atom's shortest bond and so grow with it, are Mn ±4.57, Te1 ±0.04 μB. r²SCAN searched the magnetic orders from six collinear starts, and its best with opposed spins was then relaxed in B3LYP too. In B3LYP that lies 1.1 meV per Mn above parallel spins, give or take 28 on these k-meshes, which is too little to rank them. The order that can't be ranked against this one has a net moment. r²SCAN favours opposed spins, so an order that wasn't run in B3LYP may lie lower than either. So that difference isn't given as the energy between orders. In r²SCAN itself, the best order with opposed spins lies 1.2 meV per Mn below parallel spins.", "r²SCAN had relaxed the crystal to 33.16 Å³ per atom.", "Band gap (B3LYP): 1.62 eV, indirect. The least direct gap is 1.76 eV. That is in the zone of the magnetic cell, which is twice as large as the crystal's primitive cell and folds its bands. Spin–orbit coupling, which is left out, may narrow or close this gap. In our tests on 266 insulators with bismuth, pooled over methods from PBE and r²SCAN to hybrids and G₀W₀, it took 0.45 eV off the gap in the median, and up to 1.7. On this structure r²SCAN's gap is 1.02 eV, and its least direct gap is 1.12 eV."], "on_the_method": {"caveats": ["Its layers, chains or molecules are all but unbound in this functional, so its volume probably depends on where the relaxation stopped."]}}, "run_times": {"this_calculation": ["r²SCAN single point, 13 runs (spin-polarised): from 15 s (7 atoms, 64 k-points, light settings) to 91 s (7 atoms, 169 k-points) on 4 vCPUs, summing to 6.5 min.", "r²SCAN single point, 4 runs (spin-polarised): from 10 s (14 atoms, 64 k-points, light settings) to 41 s (28 atoms, 64 k-points, light settings) on 16 vCPUs (AMD EPYC), summing to 92 s.", "r²SCAN relaxation, 2 runs (7 atoms, 49 k-points, spin-polarised): 1.8 min (6 steps) and 2.2 min (12 steps) on 4 vCPUs (Intel Xeon).", "r²SCAN relaxation, 3 runs (spin-polarised): from 28 s (7 atoms, 200 k-points, 7 steps) to 43 s (14 atoms, 100 k-points, 6 steps) on 16 vCPUs (AMD EPYC), summing to 1.8 min.", "B3LYP single point, 4 runs (spin-polarised): from 51 s (7 atoms, 50 k-points) to 3.6 min (14 atoms, 25 k-points) on 16 vCPUs, summing to 7.8 min.", "PBEsol+U single point, 2 runs (16 k-points, spin-polarised): 8 s (7 atoms) and 18 s (14 atoms) on 4 vCPUs (Intel Xeon).", "B3LYP relaxation, 3 runs (spin-polarised): from 86 s (7 atoms, 25 k-points, 2 steps) to 59 min (14 atoms, 25 k-points, 20 steps) on 16 vCPUs (AMD EPYC), summing to 94 min.", "B3LYP relaxation (14 atoms, 25 k-points, spin-polarised, 2 steps): 8.6 min on 32 vCPUs (AMD EPYC).", "r²SCAN single point with band energies, 3 runs (14 atoms, 100 k-points, spin-polarised): from 25 s (bands at 15 k-points) to 34 s (bands at 25 k-points) on 16 vCPUs (AMD EPYC), summing to 86 s.", "B3LYP single point with band energies (14 atoms, 25 k-points, bands at 4 k-points, spin-polarised): 4.7 min on 32 vCPUs (AMD EPYC).", "Together these used 36 vCPU-hours."]}}